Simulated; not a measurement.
{"formula": "Mg5AuIn4", "space_group": "P4/mmm", "property": "optical response and colour of a metal", "method": {"name": "r²SCAN", "program": "dft", "known_error": "In our tests on 21 metals, its reflectance near 633 nm missed the measured one by 4 percentage points in the median, but by 19 to 28 in copper, TiN and AuAl₂, and in an earlier test by 38 in VN."}, "notes": ["The spectrum is that of independent particles, without local fields or spin–orbit coupling. The free electrons' damping isn't calculated, but taken as 0.1 eV. The transitions between bands are smeared by 0.1 eV, and their lifetimes, which would smooth peaks and dips, are left out.", "A reflectance is a flat surface's at normal incidence, and the colour is that of its mirror reflection in daylight. They and ε are means over polarisations. The film is free-standing and has that mean ε, and the sunlight is AM1.5G. The sphere is far smaller than the wavelength, and a value for a range is a mean over photon energy. The dip is the lowest clear local minimum from 390 to 750 nm, and its place is only rough.", "The lowest plasmon is taken as the first energy at which ε₁ rises through zero with an ε₂ under 2, or under 5 if that zero is sharp. The strongest peak of energy loss can lie far higher. Over 8 eV ε₁ often grazes zero, so the plasmon can be many eV wide, and another zero could have counted. Its energy hasn't been tested against measurement."], "caution": "The crystal's structure or ground state is in some doubt; see the notes after the results.", "values": {"unscreened_plasma_energy_of_free_electrons_eV": 8.63, "least_unscreened_plasma_energy_over_polarisations_eV": 7.36, "polarisation_of_plasmon_and_onset": "across c", "lowest_plasmon_eV": 11.18, "interband_onset_eV": null, "reflectance_percent": {"450 nm": 79, "550 nm": 83, "633 nm": 85, "650 nm": 85}, "permittivity_at_633_nm": {"ε1": -29, "ε2": 16}, "dip_in_reflectance": {"wavelength_nm": 480, "reflectance_percent": 77}, "interband_ε2": {"0.5 eV": 30, "0.75 eV": 25, "1 eV": 41, "1.25 eV": 48, "1.5 eV": 21, "2 eV": 14, "3 eV": 6.0, "5 eV": 1.3}, "plasmonic_quality_−ε1/ε2_at_633_nm": 1.9, "colour_CIELAB": {"L*": 93, "a*": 2, "b*": 3, "C*": 3}, "sunlight_absorbed_by_an_opaque_piece_percent": 15, "daylight_through_a_10_nm_film_percent": 20, "width_of_hyperbolic_range_eV": 0.0, "absorption_of_a_small_sphere_in_water_um2_per_um3": {"400 to 700 nm": 7.2, "700 to 1350 nm": 1.5}, "mean_interband_ε2_from_800_to_2500_nm": 34}, "structure": {"cell": {"a": 3.224, "c": 20.913}, "sites": [["Mg", "1a", 0, 0, 0], ["Mg", "2g", 0, 0, 0.2096], ["Mg", "2g", 0, 0, 0.4214], ["Au", "1d", 0.5, 0.5, 0.5], ["In", "2h", 0.5, 0.5, 0.1049], ["In", "2h", 0.5, 0.5, 0.3137]], "relaxed_in": "r²SCAN", "starting_structure": "a calculated one from the Alexandria database"}, "ground_state": {"method": "r²SCAN", "program": "dft", "energy_above_hull_meV_per_atom": 11, "magnetic_order": "none"}, "notes_on_the_results": {"notes": ["The free electrons' plasma energy is 8.63 eV (9.2 across c and 7.4 along c). The plasmon is given for light polarised across c, where the crystal conducts best. With the transitions between bands, the lowest plasmon lies at 11.18 eV, where that polarisation's ε₁ rises through zero and ε₂, with the free electrons' part, is 0.36.", "Up to 8 eV, the mean ε₂ of the transitions between bands has local peaks of 56 at 1.2 eV and 4.6 at 4.0 eV. For light polarised across c, the ε₂ of the transitions between bands is already over 1 at 0.3 eV, the lowest energy that is looked at, so no onset is given. A clear window, in which it stays under 1 just above the plasmon, is looked for only where the plasmon lies under 5 eV.", "At 633 nm, depending on the polarisation, it reflects 84% across c and 88% along c, a contrast of 4 points.", "Between 0.5 and 5 eV, a small sphere of it in water absorbs with its most prominent peak at 3.78 eV, where its cross-section for each volume is 48 μm² per μm³ and ε is −5.0 + 3.9i for the polarisation that absorbs most. By 5 eV that cross-section has risen further, to 197. The sphere's plasmon needs ε₁ near −3.5 and a small ε₂.", "The remaining notes are on the crystal's structure and ground state.", "The crystal's relaxation moved far from the starting structure."]}, "run_times": {"this_property": ["r²SCAN single point with independent-particle optics (10 atoms, 392 k-points, 125 bands, k·p interpolation between the k-points): 2.3 min on 4 vCPUs (AMD EPYC)."]}}